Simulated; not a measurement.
{"formula": "Ba2Ge", "space_group": "Pnma", "property": "point defect", "of": {"defect": "Ge vacancy"}, "method": {"name": "HSE06 supercell at one k-point, with the atoms held where r²SCAN left them after a search in PBEsol, and corrected for its size", "program": "VASP 6.6.1, with our DFT code for the band gap and the permittivities, and pydefect 0.10.1 for the correction", "known_error": "Seven anion vacancies' levels were 0.5 eV from measured ones on average."}, "notes": ["Charges from +4 to +2 were calculated, in a supercell of 48 atoms whose images lie 13.2 Å apart. There, at one mean-value k-point, away from Γ, VASP relaxed five defect structures with PBEsol, and then, with r²SCAN, the best at each charge that the defect held. A relaxation stops, often at its first step in the second functional, once it is predicted to gain under 4 meV more in the first or 8 meV in the second, and that gain is counted. One that runs out of steps may have up to 50 meV left. The size correction (after Kumagai and Oba) uses a static permittivity of 25 to 38 by axis, from our DFT code's perturbation theory with r²SCAN. That functional gives this crystal a direct gap of only 0.19 eV, so the permittivity is a rough one, from a coarse k-mesh that avoids the points of high symmetry.", "A shallow level's depth isn't the hybrid's own, since the model takes its mass and permittivity from the study in r²SCAN."], "caution": "Some of these results are doubtful; see the notes after them.", "structure": {"cell": {"a": 8.485, "b": 5.443, "c": 10.143}, "sites": [["Ba", "4c", 0.0173, 0.25, 0.1716], ["Ba", "4c", 0.1466, 0.25, 0.5846], ["Ge", "4c", 0.2491, 0.25, 0.9017]], "relaxed_in": "r²SCAN", "starting_structure": "a measured one from the Crystallography Open Database"}, "values": {"host_band_gap_eV": 0.31, "stable_charges": [2, 1, 0], "further_charges_may_be_stable": true, "transition_levels": [{"charges": "+2/+1", "above_valence_band_eV": 0.3, "below_conduction_band_eV": 0.01, "kind": "shallow donor"}, {"charges": "+1/0", "above_valence_band_eV": 0.31, "below_conduction_band_eV": 0.0, "kind": "shallow donor"}]}, "ground_state": {"method": "r²SCAN", "program": "our DFT code", "energy_above_hull_meV_per_atom": 0, "magnetic_order": "none"}, "notes_on_the_results": {"notes": ["VASP then ran HSE06 on two of the defect's structures and on the perfect cell, with the atoms held. Those are the states that were stable in r²SCAN or might become so, and the hybrid hasn't tested any other charge. The valence-band top is the perfect cell's highest level, moved by r²SCAN's step from its k-point to the true top, and the gap of 0.3 eV is HSE06's by our DFT code.", "As the Fermi level rises through the gap, the defect's charge goes from +2 to +1, then 0. (+2/+1) is shallow: no supercell had that charge, and a hydrogen-like model with a calculated band mass of 0.28 free-electron masses binds it by roughly 0.015 eV. (+1/0) is shallow: no supercell had that charge, and a hydrogen-like model with a calculated band mass of 0.28 free-electron masses binds it by under 0.01 eV. No negative state was found to be stable in the gap.", "Counting from the valence-band top, the study from r²SCAN's energies, in the same gap, has (+2/+1) shallow, about 0.015 eV from the conduction-band bottom by a hydrogen-like model; (+1/0) shallow, under 0.01 eV from the conduction-band bottom by a hydrogen-like model.", "At a charge of +2, its 7 nearest Ba (at first 3.33 to 3.61 Å away) move by up to 0.2 Å outwards and 0.1 Å inwards.", "No run was made at a charge of +1 and 0, so a deeper state there isn't ruled out. No run was made at a negative charge, since the search stops where PBEsol shows no level of the defect's own for more electrons, so such a state isn't ruled out.", "The remaining notes are on the crystal's structure and ground state.", "In r²SCAN, a gap as narrow as this crystal's is often half the real one, or less."]}, "run_times": {"this_property": ["Our DFT code, r²SCAN single point, 2 runs (12 atoms): 12 s (24 k-points) and 19 s (90 k-points) on 4 vCPUs (AMD EPYC).", "Our DFT code, HSE06 single point with band energies, 2 runs (12 atoms, 32 k-points): 1.9 min (bands at 2 k-points) and 2.0 min (bands at 4 k-points) on 32 vCPUs (AMD EPYC).", "Our DFT code, r²SCAN single point with band energies (12 atoms, 54 k-points, bands at 4 k-points): 17 s on 4 vCPUs (AMD EPYC).", "Our DFT code, r²SCAN DFPT permittivity and Born charges with their ground state (12 atoms, 24 k-points): 3.1 min on 16 vCPUs (AMD EPYC).", "Our DFT code, r²SCAN DFPT Γ-point phonons with their ground state (12 atoms, 24 k-points): 9.8 min on 16 vCPUs (AMD EPYC).", "pydefect, finite-size charge corrections, 9 runs: 2 to 3 s each on 4 vCPUs, summing to 20 s.", "Its runs, timed or not, include those on the perfect crystal, and the semilocal search for the defect's structures."]}}